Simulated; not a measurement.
{"reaction": "BF3(py) → BF3 + pyridine", "what": "Loss of py from trifluoro(pyridine)boron as a neutral molecule, in the gas", "ligands": {"py": "pyridine"}, "about": "Each species is calculated as one uncharged molecule in vacuum, in its lowest form found, whatever its form in a real solid, liquid or vapour. Molecules are chosen to fill series, and some have never been made.", "series": ["Loss of py from MF3(py) as a neutral molecule, in the gas", "Loss of L from BF3L as a neutral molecule, in the gas", "Loss of py from B(py)Z3 as a neutral molecule, in the gas"], "method": {"program": "The DFT code, in Gaussian basis sets, with all electrons and scalar relativity (X2C).", "structures": "Shapes, conformers and spins were searched with the learned potential OrbMol-v2. The lowest few of each spin were then relaxed in PBE0-D3(BJ), which also gave the harmonic vibrations. That used x2c-TZVPPall on C and H, and the energies' basis on other atoms.", "energies": "Single points on those structures, each with a search for lower electronic states, in x2c-TZVPPall (quadruple zeta from K on) with added diffuse functions, and with no counterpoise correction. Open shells are unrestricted, and so is a singlet where that lowers it. Each species has the spin that is lowest in ωB97M-V, which is the main method. ωB97M(2) is a double hybrid.", "CCSD(T)": "On restricted Hartree–Fock orbitals, in x2c-TZVPPall, plus MP2's change on going to x2c-QZVPPall with added diffuse functions. Hf to Hg instead have cc-pwCVTZ-PP and cc-pwCVQZ-PP, with core potentials. The valence is correlated, with any shells just under it, and the rest is frozen. It isn't extrapolated to a complete basis.", "thermal_terms": "An ideal gas at 1 bar, of rigid rotors with PBE0-D3(BJ)'s unscaled harmonic vibrations. The entropy of modes under about 100 cm⁻¹ is damped by Grimme's formula. Only one conformer counts, so entropies and free energies of floppy molecules are rough. All the methods share these terms, and the spin–orbit shift.", "charges_and_bond_orders": "Intrinsic charges and spin populations come from the DFT code's own form of intrinsic atomic orbitals, and bond orders are Wiberg–Mayer indices in similar orbitals.", "spin_orbit_coupling": "Only degenerate radicals' first-order lowering is counted, from their PBE0 orbitals, or for a free atom from the DFT code's built-in PBE atom."}, "check_against_measurements": "On 25 measured binding enthalpies of neutral ligands (mostly CO on transition metals, and amines and ethers on group 13), ωB97M-V is off by a mean of 13 kJ/mol (12%), and misses the marks that were set beforehand. Its changes between like molecules are 52% off, and 23 of the 27 clear ones have the right sign. The other methods' mean errors are PBE0-D3(BJ) 14% (a miss), r²SCAN-D4 17% (a miss), ωB97M(2) 27% (a miss), CCSD(T) 9.9% on 18. CCSD(T)'s leaves out 2 cases with a free Cu atom or opposed spins, withheld by a rule made after this check showed that such values can be far off.", "check_of_the_search": "Of 139 random reactions that were searched again, with 2.5 times the effort and other random starts, 0 of 263 species and 2 of 32 saddles came out over 4 kJ/mol lower. The largest fall in a barrier was 41 kJ/mol (13%). The reaction enthalpies moved by a mean of 0.1 kJ/mol (0.04%). That leaves out 1 whose repeat hadn't ended.", "products_less_reactants": {"enthalpy_at_298_K_kJ_per_mol": {"ωB97M-V": 100.4, "PBE0-D3(BJ)": 101.9, "r²SCAN-D4": 103.8, "ωB97M(2)": 100.0, "CCSD(T)": 98.1}, "agreement": "The 5 values agree on its sign. They span 6 kJ/mol, or 6% of ωB97M-V's.", "its_parts_kJ_per_mol": {"ωB97M-V electronic energy": 107.2, "spin–orbit shift": 0.0, "PBE0-D3(BJ) zero-point energy": -7.7, "heating to 298 K": 1.0}, "PBE0-D3(BJ)_entropy_at_298_K_J_per_mol_K": 160, "ωB97M-V_Gibbs_energy_at_1_bar_kJ_per_mol": {"298 K": 53, "500 K": 19, "700 K": -13}, "D3(BJ)_dispersion's_part_of_PBE0's_value_kJ_per_mol": 8.6}, "the_broken_bond_in_PBE0-D3(BJ)": {"ligand": "py", "distances_Å": {"B–N": 1.656}, "bond_order": 0.61, "relaxed_force_constant_N_per_m": 164, "ligand's_intrinsic_charge_e": 0.43, "ligand's_Bader_charge_e": 0.12, "electronic_energy_to_part_the_unrelaxed_fragments_kJ_per_mol": 223, "their_relaxation_afterwards_kJ_per_mol": {"the rest": -110, "the ligand": -3}}, "ceilings_on_the_rate": {"method": "A rough ceiling, as no path was searched: the equilibrium constant, times the rate at which the two products would rejoin if every collision of hard spheres 5 Å across did so, and at most kT/h. A barrier to rejoining, a change of spin or the need to line up makes the real rate lower, perhaps by powers of ten. It's the forward rate alone, in the high-pressure limit, so a small molecule at a reactor's pressure can be far slower, and a surface far faster. The rates aren't checked against measurements, and an error of 10 kJ/mol changes one 8-fold at 300 °C. The methods share their entropies, whose error can be tenfold too, and isn't in the spread.", "200 °C": {"log10_of_the_rate_per_s": {"ωB97M-V": 7.2, "PBE0-D3(BJ)": 7.0, "r²SCAN-D4": 6.8, "ωB97M(2)": 7.2, "CCSD(T)": 7.4}, "spread_across_methods_in_powers_of_ten": 0.6, "in_ωB97M-V": {"set_by": "the products' parting", "ΔH_kJ_per_mol": 98, "log10_of_the_prefactor_of_exp(−ΔH/RT)_per_s": 18.0}}, "300 °C": {"log10_of_the_rate_per_s": {"ωB97M-V": 9.1, "PBE0-D3(BJ)": 8.9, "r²SCAN-D4": 8.8, "ωB97M(2)": 9.1, "CCSD(T)": 9.3}, "spread_across_methods_in_powers_of_ten": 0.5, "in_ωB97M-V": {"set_by": "the products' parting", "ΔH_kJ_per_mol": 97, "log10_of_the_prefactor_of_exp(−ΔH/RT)_per_s": 17.9}}, "400 °C": {"log10_of_the_rate_per_s": {"ωB97M-V": 10.4, "PBE0-D3(BJ)": 10.3, "r²SCAN-D4": 10.1, "ωB97M(2)": 10.4, "CCSD(T)": 10.6}, "spread_across_methods_in_powers_of_ten": 0.4, "in_ωB97M-V": {"set_by": "the products' parting", "ΔH_kJ_per_mol": 95, "log10_of_the_prefactor_of_exp(−ΔH/RT)_per_s": 17.8}}}, "species": [{"species": "BF3(py)", "name": "trifluoro(pyridine)boron", "formula": "C5H5BF3N", "spin": "singlet", "starts_relaxed": {"by the learned potential": 32, "by DFT, until clearly higher": 1}, "in_PBE0-D3(BJ)": {"bonds_to_the_centre": [{"ligand": "F", "count": 3, "distances_Å": {"B–F": 1.372}, "bond_order": 0.82, "relaxed_force_constant_N_per_m": 491, "ligand's_intrinsic_charge_e": -0.43}, {"ligand": "py", "count": 1, "distances_Å": {"B–N": 1.656}, "bond_order": 0.61, "relaxed_force_constant_N_per_m": 164, "ligand's_intrinsic_charge_e": 0.43}], "angles_degrees": {"F–B–F": [113, 114], "F–B–N": [105]}, "centre's_charge_e": {"intrinsic": 0.87, "Bader": 2.45}, "dipole_moment_D": 8.12, "highest_filled_level_eV": -8.93, "orbital_gap_eV": 6.58, "zero_point_energy_kJ_per_mol": 274.8, "entropy_at_298_K_J_per_mol_K": 376, "strongest_harmonic_infrared_bands_[cm⁻¹,km/mol]": [[628, 60], [713, 124], [899, 428], [1211, 317], [1236, 260]], "atoms_Å": "B 0.000 0.000 0.000; F 0.394 -1.167 0.603; F 0.324 1.130 0.709; F -1.307 -0.011 -0.417; C 1.567 -0.948 -1.856; C 2.278 -0.878 -3.037; C 2.281 0.311 -3.746; C 1.574 1.395 -3.250; C 0.887 1.253 -2.064; N 0.891 0.101 -1.392; H 1.520 -1.838 -1.244; H 2.819 -1.746 -3.389; H 2.831 0.394 -4.675; H 1.552 2.342 -3.772; H 0.318 2.055 -1.613"}}, {"species": "BF3", "name": "boron trifluoride", "formula": "BF3", "spin": "singlet", "starts_relaxed": {"by the learned potential": 16, "by DFT, until clearly higher": 3}, "in_PBE0-D3(BJ)": {"bonds_to_the_centre": [{"ligand": "F", "count": 3, "distances_Å": {"B–F": 1.311}, "bond_order": 0.97, "relaxed_force_constant_N_per_m": 722, "ligand's_intrinsic_charge_e": -0.36}], "angles_degrees": {"F–B–F": [120]}, "centre's_charge_e": {"intrinsic": 1.07, "Bader": 2.48}, "dipole_moment_D": 0.0, "highest_filled_level_eV": -12.24, "orbital_gap_eV": 11.96, "zero_point_energy_kJ_per_mol": 32.9, "entropy_at_298_K_J_per_mol_K": 255, "strongest_harmonic_infrared_bands_[cm⁻¹,km/mol]": [[474, 25], [690, 97], [1481, 890]], "atoms_Å": "B 0.000 0.000 0.000; F -0.401 -1.175 -0.421; F -0.479 1.091 -0.547; F 0.880 0.084 0.968"}}, {"species": "pyridine", "name": "pyridine", "formula": "C5H5N", "smiles": "c1ccncc1", "spin": "singlet"}], "run_times": ["search over shapes, conformers and spins, with the learned potential OrbMol-v2, 3 runs (4 to 15 atoms): 10 to 39 s each on 4 vCPUs (AMD EPYC).", "PBE0-D3(BJ) relaxations and vibrations, in the DFT code (15 atoms): 79 s on 8 vCPUs (AMD EPYC).", "single points in four functionals, with PBE0's charges and bond orders, in the DFT code (15 atoms): 80 s on 8 vCPUs (AMD EPYC).", "PBE0-D3(BJ) relaxations and vibrations, in the DFT code, 2 runs (4 to 11 atoms): 16 to 23 s each on 4 vCPUs (AMD EPYC).", "single points in four functionals, with PBE0's charges and bond orders, in the DFT code, 2 runs (4 to 11 atoms): 11 to 44 s each on 4 vCPUs (AMD EPYC).", "CCSD(T) in a triple-zeta basis, and MP2 in a quadruple-zeta one, in the DFT code, 2 runs (11 to 15 atoms): 17 to 329 s each on 16 vCPUs (AMD EPYC, Intel Xeon).", "CCSD(T) in a triple-zeta basis, and MP2 in a quadruple-zeta one, in the DFT code (4 atoms): 6 s on 4 vCPUs (AMD EPYC).", "PBE0-D3(BJ) single points of the two unrelaxed fragments, in the DFT code (4 atoms): 8 s on 4 vCPUs (AMD EPYC)."]}